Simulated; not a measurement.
{"series": "SiCH3* → CH3* + Si* on NiSi₂(111)", "what_changes": "the layer that covers the face", "about": "These values are gathered from the members' own records, and the series may have further members that aren't given here. A pair of members is compared in the methods that have both. The methods disagree on it if two put it in opposite orders, each by more than any stated margin, and it's otherwise too close to tell if one is within that margin. Signs are counted likewise. A percentage is null where the mean size is within the margin. Agreement between methods doesn't show that they're right.", "quantities": [{"quantity": "the top above the reactants, in eV", "methods_and_checks": ["Plane-wave PAW DFT. rev-vdW-DF2 made the structures and vibrations, from starts that learned potentials proposed, and r²SCAN+rVV10, optB88-vdW and RPBE are single points on those structures. optB88-vdW is close kin to rev-vdW-DF2, so their agreement shows little. RPBE has no dispersion, so it binds large fragments too weakly, to the slab and to each other. A star marks what is adsorbed. Energies are electronic, with no zero-point energy unless they say so. PET-MAD ran with D3 dispersion. A covered cell keeps its whole layer, and no barrier to getting through that is counted. Against 15 barriers of small molecules on Ru, Rh, Ir and NiAl, derived from measurements (three are those of functionals that match molecular beams, one of them RPBE), the mean absolute error was 0.41 eV (46% of the mean size) in rev-vdW-DF2, 0.50 (55%) in r²SCAN+rVV10, 0.35 (39%) in optB88-vdW and 0.16 (18%) in RPBE. On average rev-vdW-DF2 put the 7 from the gas 0.56 eV (77%) too low, the 5 splittings on the surface 0.29 eV (31%) too low and the 3 recombinations 0.28 eV (22%) too high. In rev-vdW-DF2, 29 differences between them of over 0.2 eV (0.87 on average) were 58% off, and 86% had the right sign. So rev-vdW-DF2 missed our pass mark (0.2 eV and 25%, with differences under 50% off and 85% right in sign). RPBE met it. Trends between faces are barely tested. No measured case had a halogen, a precursor or a large ligand, or was on Mo or a silicide. That check is of clean faces. Among spectators only two values were checked, water's binding among O on Ru and CO's barrier to burning among O on Rh (with 0.44 of a layer, against the measured 0.5), and the mean absolute error was 0.18 eV (20% of the mean size) in rev-vdW-DF2, 0.33 (37%) in r²SCAN+rVV10, 0.18 (21%) in optB88-vdW and 0.27 (30%) in RPBE. These are too few for a pass."], "members": [{"member": "none", "rev-vdW-DF2": 0.99, "r²SCAN+rVV10": 1.12, "optB88-vdW": 1.01, "RPBE": 1.1}, {"member": "CH3*, 6 in the cell, or 5.2 a nm²", "rev-vdW-DF2": 1.04, "r²SCAN+rVV10": 1.2, "optB88-vdW": 1.05, "RPBE": 1.15}], "agreement": {"margin": 0.05, "all methods but RPBE": {"on_each_member's_sign": {"agree": 2, "disagree": 0}, "on_each_pair's_order": {"agree": 0, "disagree": 0, "too_close_to_tell": 1}}, "all methods": {"on_each_member's_sign": {"agree": 2, "disagree": 0}, "on_each_pair's_order": {"agree": 0, "disagree": 0, "too_close_to_tell": 1}}, "r²SCAN+rVV10 against rev-vdW-DF2": {"on_each_member's_sign": {"agree": 2, "disagree": 0}, "on_each_pair's_order": {"agree": 0, "disagree": 0, "too_close_to_tell": 1}, "mean_difference": 0.145, "mean_absolute_difference_as_percent_of_the_mean_size": 14.3, "mean_absolute_difference_in_changes_between_members_as_percent_of_their_mean_size": 60.0}, "optB88-vdW against rev-vdW-DF2": {"on_each_member's_sign": {"agree": 2, "disagree": 0}, "on_each_pair's_order": {"agree": 0, "disagree": 0, "too_close_to_tell": 1}, "mean_difference": 0.015, "mean_absolute_difference_as_percent_of_the_mean_size": 1.5, "mean_absolute_difference_in_changes_between_members_as_percent_of_their_mean_size": 20.0}, "RPBE against rev-vdW-DF2": {"on_each_member's_sign": {"agree": 2, "disagree": 0}, "on_each_pair's_order": {"agree": 0, "disagree": 0, "too_close_to_tell": 1}, "mean_difference": 0.11, "mean_absolute_difference_as_percent_of_the_mean_size": 10.8, "mean_absolute_difference_in_changes_between_members_as_percent_of_their_mean_size": 0.0}}}]}